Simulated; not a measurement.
{"film": "amorphous In–Ga–Zn oxide (In:Ga:Zn = 1:1:4)", "defect": "an oxygen vacancy", "method": "Plane-wave PAW DFT in VASP 6.6.1, with the potentials In_d, Ga_d_GW, Zn, O and H, at 450 eV, in a periodic amorphous cell of about 72 metal atoms, made self-consistent at the one k-point (¼, ¼, ¼). Each run begins with a rough one in PBEsol, which in a charged cell gives a BRMIX warning, as it starts from neutral atoms. Every run is a single point at a structure that r²SCAN relaxed in our DFT code, in a cell that a learned potential had quenched. A defect's structure is a minimum from a search about one site. It needn't be the lowest there, nor its charge the stable one. The cell has one defect for about 100 O, and a uniform background cancels any charge. Its O are matched to the perfect film's by the least movement, which also names any vacant site, and a distance from the defect is from the nearest of that site and its H. The O K edge is the absorption of X-rays by one O's 1s electron, in the dipole approximation, as the mean of three polarisations. The cell is made self-consistent, without spin, with a whole 1s electron or half of one taken from that O and from the cell, in the meta-GGA r²SCAN or LAK. With that density held, the empty levels are found at four special k-points. A line's energy is its level, plus the cost in total energy of the whole hole in the same functional, plus one constant for each method, which puts crystalline ZnO's highest peak at 537.6 eV, the median of seven published spectra, which span 1.1 eV. Lines are Gaussians, 1 eV wide at half height, and there are no vibrations or excitations of a second electron. Everything is for 528 to 548 eV. The edge is where the cross-section first reaches 0.25 Mb, the mean energy is weighted by it, and a peak is a maximum that stands out by 3% of the highest. An initial-state shift is the depth of r²SCAN's 1s level with no hole, less the mean in the perfect cell. For that, the levels of the half of the atoms that lie furthest from the defect are aligned with the perfect cell's. The O is the hydroxyl's, or at a vacancy the one within 4 Å whose level the vacancy changes most, up or down. It's compared with the O at the same site of the perfect film. A film's spectrum would be the mean over all its O. In, Ga and Zn count as bonded to O within 2.65, 2.35 and 2.5 Å, and to H within 2.45, 2.2 and 2.25, and H to O within 1.3.", "film's_making": "The film is modelled by 6 cubic, periodic and stoichiometric cells of 156 atoms, with no surface and no hydrogen of their own. A learned potential cooled each from a melt, at 10 K/ps from 1,900 to 700 K, at no pressure. 2 more of this film's cells were dropped for beginning to crystallise. r²SCAN relaxed the cells to zero pressure, though a cube keeps a shear stress of about 1 GPa, and aged them: it put a vacancy (neutral, and +2) or a proton at each O, or a hydride beside each metal atom, relaxed, undid that and relaxed again, and kept any form that was over 0.04 eV lower with no O–O or metal–metal bond. A wider search can still find lower ones. A sputtered or ALD film isn't made so, and its structure may differ.", "known_errors": "At three sites in r²SCAN with a whole hole, a 3×3×3 mesh in place of the four k-points changed the cross-section by 1% on average, and moved the edge and peaks by at most 0.1 eV, though a faint peak can come or go. No larger cell was tried, and no second code has repeated a spectrum.", "lab_check": "Six measured peaks of crystalline β-Ga₂O₃, In₂O₃ and Mg(OH)₂ were compared with our nearest ones. On the scale that we had fixed beforehand, from the highest peaks of ZnO and MgO, r²SCAN's with a whole hole were 1.0 eV off on average, or 30% of the peaks' spacing, which misses our bar of 15%. That matched different peaks of MgO, so after seeing the spectra we set the scale here on ZnO alone. On it the miss is 0.5 eV (15%) with a whole hole in either functional, which is no fresh test. Half a hole does as well on the oxides, but gives no separate first peak in the hydroxide. The heights weren't checked, and we found no measured spectrum of a film like these or of a defect.", "series": "O K edges: oxygen vacancies in amorphous In–Ga–Zn oxide (In:Ga:Zn = 1:1:4)", "cell": {"name": "cell 6, site 94", "atoms_with_no_defect": "In12 Ga12 Zn48 O84", "side_Å": 12.51, "film's_density_g/cm³": 5.7}, "charge": "0", "metals_about_the_vacant_site_in_the_perfect_film": "Ga2Zn2", "atoms_within_4_Å_of_the_defect_or_described_below,_by_their_numbers_in_this_cell,_xyz_in_Å": "the vacant site: 0.00 0.00 0.00; Ga 19: -0.17 0.81 -1.26; Ga 17: 1.48 -0.53 0.32; Zn 57: -1.20 -2.07 0.60; O 148: 1.73 1.36 1.16; O 141: 0.72 -2.39 0.24; O 145: -2.04 1.04 -1.40; O 137: -1.89 -0.71 1.82; Zn 58: 0.14 1.77 2.15; O 96: 0.32 -0.10 -2.86; O 95: -1.80 -1.94 -1.28; O 153: -1.38 2.39 1.13; O 102: 2.92 -0.48 -0.95; O 118: 0.70 2.47 -1.94; O 119: 2.25 -1.19 2.05; Zn 37: 1.73 2.80 -0.29; Zn 65: -0.70 -1.77 -2.90; Zn 50: -3.21 -0.57 -1.19; Zn 25: 2.28 -0.27 -2.90; O 103: 0.38 0.65 3.76; Zn 36: -1.38 -0.16 3.64", "about_this_form": ["In r²SCAN this form's highest filled level lies 0.3 to 0.7 eV under the conduction edge. ", "The film doesn't go back once this defect is undone, so its changes include a lasting rearrangement."], "O": "atom 148", "is": "the most changed O within 4 Å", "neighbours_(and_how_many_O_each_metal_has)": "Zn at 1.92 Å (4 O), Zn at 2.04 Å (4 O), Ga at 2.08 Å (4 O), In at 2.12 Å (5 O)", "from_the_defect_Å": 2.49, "in_the_perfect_film": "Zn at 2.00 Å (4 O), Zn at 2.00 Å (5 O), In at 2.08 Å (5 O), Ga at 2.15 Å (5 O)", "moved_from_there_Å": 0.05, "initial-state_shift_in_r²SCAN_eV": 0.28, "of_which_the_change_from_the_perfect_film_eV": 0.35, "absorption_in_the_perfect_film": {"cross-section_in_Mb_at_every_0.5_eV_from_528_eV": {"r²SCAN, whole hole": "0.00 0.00 0.00 0.00 0.00 0.03 0.08 0.18 0.37 0.60 0.78 0.94 0.97 0.84 0.83 0.83 0.74 0.69 0.64 0.60 0.55 0.54 0.58 0.59 0.59 0.60 0.55 0.47 0.42 0.37 0.32 0.33 0.37 0.39 0.40 0.42 0.45 0.45 0.44 0.47 0.52", "r²SCAN, half a hole": "0.00 0.00 0.00 0.00 0.02 0.06 0.12 0.24 0.41 0.57 0.74 0.90 0.90 0.93 1.02 0.98 0.91 0.86 0.81 0.72 0.66 0.66 0.70 0.74 0.76 0.73 0.66 0.56 0.49 0.41 0.39 0.41 0.43 0.42 0.45 0.50 0.53 0.50 0.50 0.53 0.58", "LAK, whole hole": "0.00 0.00 0.00 0.00 0.01 0.04 0.10 0.20 0.39 0.60 0.78 0.95 0.95 0.83 0.81 0.78 0.70 0.65 0.61 0.57 0.52 0.52 0.56 0.56 0.54 0.56 0.52 0.47 0.41 0.36 0.31 0.32 0.36 0.38 0.39 0.41 0.46 0.45 0.44 0.47 0.51"}, "peaks_in_eV_(and_Mb)": {"r²SCAN, whole hole": "533.8 (0.99), 540.4 (0.60)", "r²SCAN, half a hole": "535.1 (1.03), 539.9 (0.76), 545.9 (0.53)", "LAK, whole hole": "533.7 (0.97), 539.2 (0.56)"}, "edge_eV": {"r²SCAN, whole hole": 531.72, "r²SCAN, half a hole": 531.54, "LAK, whole hole": 531.66}, "mean_energy_eV": {"r²SCAN, whole hole": 538.72, "r²SCAN, half a hole": 538.83, "LAK, whole hole": 538.69}}, "absorption_with_the_defect": {"cross-section_in_Mb_at_every_0.5_eV_from_528_eV": {"r²SCAN, whole hole": "0.00 0.00 0.00 0.00 0.00 0.03 0.11 0.25 0.40 0.55 0.72 0.88 0.97 0.83 0.80 0.87 0.81 0.71 0.63 0.60 0.61 0.65 0.67 0.61 0.55 0.52 0.48 0.45 0.42 0.41 0.38 0.35 0.36 0.36 0.35 0.36 0.39 0.43 0.46 0.46 0.45", "r²SCAN, half a hole": "0.00 0.00 0.00 0.00 0.02 0.08 0.18 0.29 0.44 0.58 0.71 0.91 0.93 0.88 0.99 1.04 0.95 0.83 0.75 0.73 0.77 0.81 0.80 0.76 0.72 0.66 0.60 0.55 0.52 0.48 0.43 0.42 0.43 0.41 0.40 0.43 0.46 0.50 0.51 0.50 0.50", "LAK, whole hole": "0.00 0.00 0.00 0.00 0.00 0.04 0.14 0.28 0.40 0.55 0.71 0.88 0.94 0.82 0.79 0.80 0.75 0.67 0.60 0.57 0.58 0.63 0.64 0.58 0.51 0.48 0.46 0.44 0.42 0.40 0.37 0.34 0.34 0.35 0.34 0.36 0.39 0.43 0.45 0.45 0.44"}, "peaks_in_eV_(and_Mb)": {"r²SCAN, whole hole": "533.9 (0.98), 535.5 (0.87), 538.8 (0.67)", "r²SCAN, half a hole": "533.7 (0.95), 535.4 (1.04), 538.7 (0.81)", "LAK, whole hole": "533.9 (0.95), 538.8 (0.65)"}, "edge_eV": {"r²SCAN, whole hole": 531.49, "r²SCAN, half a hole": 531.32, "LAK, whole hole": 531.38}, "mean_energy_eV": {"r²SCAN, whole hole": 538.61, "r²SCAN, half a hole": 538.69, "LAK, whole hole": 538.57}}, "change_from_the_perfect_film_eV": {"edge": {"r²SCAN, whole hole": -0.23, "r²SCAN, half a hole": -0.22, "LAK, whole hole": -0.28}, "mean energy": {"r²SCAN, whole hole": -0.11, "r²SCAN, half a hole": -0.14, "LAK, whole hole": -0.11}}, "run_times": ["r²SCAN ground state, with core levels and field gradients, in VASP, 2 runs (155 to 156 atoms): 728 to 1,241 s each on 16 vCPUs (AMD EPYC, Intel Xeon).", "r²SCAN single point with a core hole, and its absorption at that density, in VASP, 2 runs (155 to 156 atoms): 1,345 to 1,619 s each on 16 vCPUs (Intel Xeon).", "r²SCAN single point with half a core hole, and its absorption at that density, in VASP, 2 runs (155 to 156 atoms): 1,251 to 2,011 s each on 16 vCPUs (AMD EPYC, Intel Xeon).", "LAK single point with a core hole, and its absorption at that density, in VASP, 2 runs (155 to 156 atoms): 1,839 to 1,955 s each on 16 vCPUs (Intel Xeon).", "LAK ground state, with core levels and field gradients, in VASP, 2 runs (155 to 156 atoms): 534 to 841 s each on 16 vCPUs (Intel Xeon)."]}